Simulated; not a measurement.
{"formula": "FeAlTeO6", "space_group": "P-31c", "property": "electric field gradients and quadrupole couplings", "method": {"name": "r²SCAN+U (U = 2.5 eV on Fe)", "program": "dft", "known_error": "In our tests on 74 crystals, none a known magnet or with a U, 83 quadrupole couplings lay typically 10% from the measured ones, but small ones can be far off, and in four salts with nearly degenerate d orbitals Fe's Mössbauer splittings were mostly 1.6 to 3 times too large."}, "notes": ["The gradients are for atoms at rest. Vzz is the tensor's principal value of largest size. A coupling is the size of eQVzz/h, for the isotope's tabulated quadrupole moment Q (Stone, IAEA, INDC(NDS)-0833, 2021).", "Spin–orbit coupling is left out, which can move the gradients at and beside Te. In our tests it moved some heavy elements' by next to nothing, and Bi's in Bi₂Se₃ by over half.", "The gradients are those of the magnetic state, whose order, uneven filling of the orbitals or slight distortion can give a site a gradient or an asymmetry that the structure's symmetry forbids. Where it makes a site's atoms differ, the largest is given. An NQR line leaves out the hyperfine field of that order, which would split it.", "The remaining notes are on the crystal's structure and ground state.", "In our tests on oxides, the gap in r²SCAN with a U missed measured ones by 0.5 eV on average, and was about as often too wide as too narrow.", "r²SCAN+U can choose the wrong magnetic order, or give one to a crystal that really has none."], "caution": "Some of these results are doubtful; see the notes after them.", "structure": {"cell": {"a": 4.926, "c": 8.771}, "sites": [["Fe", "2b", 0, 0, 0], ["Al", "2c", "1/3", "2/3", 0.25], ["Te", "2d", "2/3", "1/3", 0.25], ["O", "12i", 0.0036, 0.3493, 0.1323]], "relaxed_in": "r²SCAN+U (U = 2.5 eV on Fe)", "starting_structure": "a calculated one from the Alexandria database"}, "values": {"sites": {"Fe": {"Vzz_1e21_V_per_m2": -0.9, "asymmetry": 0.0}, "Al": {"Vzz_1e21_V_per_m2": 0.58, "asymmetry": 0.0, "Vzz_axis": "along c", "isotope": "27Al", "quadrupole_coupling_size_MHz": 2.07, "highest_NQR_line_MHz": 0.622}, "Te": {"Vzz_1e21_V_per_m2": 3.2, "asymmetry": 0.0}, "O": {"Vzz_1e21_V_per_m2": 10.7, "asymmetry": 0.91, "isotope": "17O", "quadrupole_coupling_size_MHz": 6.63, "highest_NQR_line_MHz": 1.78}}}, "ground_state": {"method": "r²SCAN+U", "program": "dft", "energy_above_hull_meV_per_atom": 70, "magnetic_order": "antiferromagnetic"}, "notes_on_the_results": {"notes": ["By Löwdin's projections, Al's p orbital along the axis of Vzz holds 0.43 electrons, and the two across it 0.44 each on average. These counts move charge from anions to cations, so they compare only between sites with like neighbours, and to about 0.03 electron. In our tests an imbalance of under 0.2 electron followed the gradient poorly.", "Where the asymmetry is near 1, Vzz's sign and axis say little."]}, "run_times": {"this_property": ["r²SCAN+U single point with electric field gradients (18 atoms, 320 k-points, spin-polarised): 16 s on 16 vCPUs (AMD EPYC).", "r²SCAN+U single point (18 atoms, 320 k-points, spin-polarised): 21 s on 16 vCPUs (AMD EPYC).", "Together these used 9.9 vCPU-minutes."]}}